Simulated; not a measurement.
{"formula": "Y5Mg", "space_group": "C2/m", "property": "orbital make-up of the electronic states", "method": {"name": "r²SCAN, with Löwdin's projections of the states", "program": "our DFT code", "known_error": "In our tests on 61 crystals, our DFT code and VASP agreed within 0.05 eV on a centre and 1 point on a share nine times in ten, but another choice of orbitals often changes a share by 10 to 60% of itself, and typically moves a centre by 0.1 eV, or by 0.3 for an early metal's d and 0.7 for a metal's p."}, "notes": ["Our DFT code projects the states on free atoms' orbitals, made orthogonal by Löwdin's method, and our own script averages over energy, so counts and shares are approximate.", "A shell's centre is the mean energy of the middle 80% of its filled states, over all its element's atoms, and its marks are the means around their 10% and 90% points. Its count includes its share of the bonds, so a formally empty shell has one too.", "Energies are from the Fermi level, and states are counted down to −17 eV. A shell may have gaps between its marks, so its centre is a mean and needn't be a level. Weight in a distant band can pull a mark far out, and the centre too.", "Densities of states are of both spins, and are converged to about 5%, except beside narrow peaks and in dips. Those at the Fermi level are averaged over about 0.1 eV, so beside a steep edge they take in its tail.", "The rest of the states lies in shells that aren't named, such as most elements' outer s, or in no orbital, as between the atoms. Most metals' empty p shells aren't projected on, so their neighbours' counts and shares take in part of that weight.", "The d shell of Y is wide enough to take in part of the neighbours' states, so its weight in the filled states and at the Fermi level can be too high."], "caution": "The crystal's structure or ground state is in some doubt; see the notes after the results.", "values": {"filled_shells": {"Y 4d": {"electrons_per_atom": 2.1, "centre_eV": -0.87, "lower_mark_eV": -2.1, "upper_mark_eV": -0.1}}, "states_at_the_fermi_level_per_eV_per_atom": 1.37, "mean_states_per_eV_per_atom_in_ranges_from_the_fermi_level": {"−1.5 to 0 eV": 1.12, "−0.3 to 0 eV": 1.4, "0 to 0.3 eV": 0.91, "0 to 1.5 eV": 1.26}, "shares_at_the_fermi_level_percent": {"Y 4d": 82, "the rest": 18}, "states_at_the_fermi_level_per_eV_per_atom_of_its_element": {"Y 4d": 1.35}}, "structure": {"cell": {"a": 11.993, "b": 5.474, "c": 6.869, "beta": 123.13}, "sites": [["Y", "2a", 0, 0, 0], ["Y", "4i", 0.3056, 0, 0.6622], ["Y", "4i", 0.3531, 0, 0.1972], ["Mg", "2c", 0, 0, 0.5]], "relaxed_in": "r²SCAN", "starting_structure": "a calculated one from the Alexandria database"}, "ground_state": {"method": "r²SCAN", "program": "our DFT code", "energy_above_hull_meV_per_atom": 66, "magnetic_order": "antiferromagnetic"}, "notes_on_the_results": {"notes": ["Within 1.5 eV of the Fermi level the density of states, per eV and atom and averaged over about 0.1 eV, is highest (1.78) at +1.25 eV. It stays above half of that from +0.33 to +1.48 eV. Within 1.5 eV of the Fermi level it is lowest (0.69) at −1.45 eV.", "The remaining notes are on the crystal's structure and ground state.", "Another structure of this formula, one from Alexandria in space group P4/mmm, lies 32 meV per atom below the crystal.", "Only some starts reach its moments, and DFT often gives such a metal moments that the real one lacks, so this one's may not be real."]}, "run_times": {"this_property": ["Our DFT code, r²SCAN single point with density of states, 2 runs (6 atoms, 8×8×8 k-mesh, 15×15×15 k-mesh for the density of states, spin-polarised): 7.2 to 7.9 min each on 16 vCPUs (Intel Xeon)."]}}